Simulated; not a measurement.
{"formula": "NiPt2Au", "space_group": "P4mm", "property": "relaxed structure and formation energy", "method": {"name": "r²SCAN", "program": "dft", "known_error": "On magnetic metals in our tests, it missed measured formation enthalpies by 0.08 eV per atom and volumes by 2% on average. Its competing phases and elements may have used any of our builds. Put on one zero, their energies agreed within 0.13 meV per atom in nine of ten, but about one magnetic run in fifty ended in another state."}, "notes": ["A learned potential took the relaxation's first steps, and DFT finished it. No distortion of lower symmetry was looked for, except any that an order of spins or orbitals brings, so the crystal may be unstable against one.", "The values with spin–orbit coupling rest on a further run, with no atom moved and the spins started along c. All the others leave it out.", "The hull is built from a list of measured and predicted phases of these elements, in the same method. Most of those were relaxed by a learned potential and then loosely by DFT, which in a few left the potential's cell as it was.", "In our tests the cohesive energies of 22 transition metals missed by 0.4 eV per atom on average, and a compound carries its elements' errors in proportion.", "The states at the Fermi level are averaged over about 0.1 eV.", "A label such as Pt1 counts that element's sites, in the structure's order.", "The formation energy is relative to ferromagnetic fcc Ni, fcc Pt and fcc Au.", "Our list of phases has no other structure of this formula, so none was compared.", "r²SCAN can give a metal moments that are too large, or that the real one lacks, and can choose the wrong order."], "caution": "Some of these results are doubtful; see the notes after them.", "values": {"formation_energy_eV_per_atom": -0.01, "energy_above_hull_meV_per_atom": 83, "cohesive_energy_eV_per_atom": 4.87, "band_gap_eV": 0.0, "states_at_fermi_level_per_eV_per_atom": 0.76, "unenhanced_sommerfeld_coefficient_mJ_per_K2_per_mol_of_atoms": 1.79, "density_g_per_cm3": 18.22, "volume_Å3_per_atom": 14.72, "magnetic_order": "ferromagnetic", "kind_of_order_is_decided_in_this_method": false, "net_moment_μB_per_formula_unit": 1.44, "formation_energy_with_spin_orbit_eV_per_atom": -0.011, "band_gap_with_spin_orbit_eV": 0.0, "states_at_fermi_level_with_spin_orbit_per_eV_per_atom": 0.77, "dimensions_of_bonding": 3, "is_polar": true, "nearest_neighbours_Å": {"Ni–Pt": 2.57, "Ni–Au": 2.68, "Pt–Pt": 2.78}, "neighbours": {"Ni": "4 Pt at 2.57 Å, 4 Au at 2.68 Å and 4 Ni at 2.78 Å [cuboctahedron]", "Pt1": "8 Pt (4 at 2.78 and 4 at 2.81 Å) and 4 Au at 2.89 Å [cuboctahedron]", "Pt2": "4 Ni at 2.57 Å and 8 Pt (4 at 2.78 and 4 at 2.81 Å) [cuboctahedron]", "Au": "4 Ni at 2.68 Å, 4 Au at 2.78 Å and 4 Pt at 2.89 Å [cuboctahedron]"}, "lowest_mixture_of_other_formulas": [{"formula": "NiPt2", "space_group": "I4/mmm", "share_of_atoms": 0.75, "formation_energy_eV_per_atom": -0.125, "structure_is_from": "Alexandria"}, {"formula": "Au", "share_of_atoms": 0.25}], "energy_above_that_mixture_meV_per_atom": 83}, "structure": {"cell": {"a": 2.782, "c": 7.604}, "sites": [["Ni", "1a", 0, 0, 0], ["Pt", "1a", 0, 0, 0.4815], ["Pt", "1b", 0.5, 0.5, 0.218], ["Au", "1b", 0.5, 0.5, 0.7598]], "relaxed_in": "r²SCAN", "before_relaxation": {"source": "a calculated one from the Alexandria database", "space_group": "P4mm", "cell": {"a": 2.796, "c": 7.749}, "sites": [["Ni", "1a", 0, 0, 0], ["Pt", "1a", 0, 0, 0.4801], ["Pt", "1b", 0.5, 0.5, 0.2189], ["Au", "1b", 0.5, 0.5, 0.758]]}}, "notes_on_the_results": {"notes": ["The magnetic order is undecided, since the lowest states are too close to rank with confidence."]}, "run_times": {"relaxation_and_ground_state": ["The learned potential PET-OMat, first guess at the structure, which DFT may not use (4 atoms): 10 s on 4 vCPUs (AMD EPYC).", "r²SCAN single point, 13 runs: from 12 s (4 atoms, 588 k-points, light settings) to 81 s (8 atoms, 300 k-points, spin-polarised, light settings) on 4 vCPUs (Intel Xeon), summing to 6.5 min.", "r²SCAN single point, 4 runs (spin-polarised): from 32 s (8 atoms, 1,728 k-points) to 1.8 min (16 atoms, 864 k-points) on 16 vCPUs (Intel Xeon), summing to 4.2 min.", "r²SCAN relaxation (4 atoms, 845 k-points, spin-polarised, 5 steps): 52 s on 4 vCPUs (Intel Xeon).", "r²SCAN relaxation, 5 runs (spin-polarised): from 36 s (4 atoms, 3,456 k-points, 6 steps) to 3.0 min (16 atoms, 864 k-points, 5 steps) on 16 vCPUs (Intel Xeon), summing to 6.9 min.", "r²SCAN single point with band energies (4 atoms, 3,456 k-points, bands at 333 k-points, spin-polarised): 51 s on 16 vCPUs (Intel Xeon).", "r²SCAN single point with density of states (4 atoms, 2,250 k-points, spin-polarised): 82 s on 4 vCPUs (Intel Xeon).", "r²SCAN+SOC single point with density of states (4 atoms, 2,250 k-points): 44 s on 16 vCPUs (Intel Xeon).", "Together these used 4.0 vCPU-hours."]}}